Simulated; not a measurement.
{"formula": "Ca4As2N", "space_group": "I4/mmm", "property": "plasma frequency and Fermi velocity", "method": {"name": "r²SCAN", "program": "The DFT code and BoltzTraP2 26.3.1", "known_error": "In our tests on 28 metals, its plasma frequencies missed the measured ones by 13% in the median and were mostly too high, most of all in the magnets Fe and FeSn, at 1.7 and 2.6 times the measured."}, "notes": ["BoltzTraP2 interpolated the bands from 117 irreducible k-points. The sums over the Fermi surface are at 300 K, without spin–orbit coupling. The plasma frequency is Drude's, unscreened. All electrons are taken to have one mean free path λ, which isn't calculated. Correlations that make electrons heavier are left out."], "values": {"plasma_frequency_eV": 2.42, "rms_fermi_velocity_1e5_m_per_s": 3.48, "resistivity_times_mean_free_path_1e-16_ohm_m2": 30.7, "lowest_plasma_frequency_eV": 1.94, "highest_plasma_frequency_eV": 2.63, "resistivity_times_mean_free_path_along_best_axis_1e-16_ohm_m2": 26.4, "resistivity_times_mean_free_path_along_worst_axis_1e-16_ohm_m2": 45.7}, "structure": {"cell": {"a": 4.631, "c": 15.194}, "sites": [["Ca", "4c", 0, 0.5, 0], ["Ca", "4e", 0, 0, 0.1661], ["As", "4e", 0, 0, 0.3622], ["N", "2a", 0, 0, 0]], "relaxed_in": "r²SCAN", "starting_structure": "a calculated one from the Alexandria database"}, "ground_state": {"method": "r²SCAN", "program": "dft", "energy_above_hull_meV_per_atom": 59, "magnetic_order": "none"}, "notes_on_the_results": {"notes": ["The plasma frequency is 2.63 eV in the ab plane and 1.94 along c, with a root mean square of 2.42. On their own k-mesh, these sums have 0.43 states per eV and atom at the Fermi level.", "The resistivity times λ is 26.4 × 10⁻¹⁶ Ω m² in the ab plane and 45.7 along c, with a harmonic mean of 30.7."]}, "run_times": {"this_property": ["r²SCAN single point with band energies, 2 runs (7 atoms, 288 k-points): 11 s (bands at 117 k-points) and 17 s (bands at 60 k-points) on 4 vCPUs (AMD EPYC).", "r²SCAN single point with band energies (7 atoms, 288 k-points, bands at 320 k-points): 8 s on 16 vCPUs (AMD EPYC).", "BoltzTraP2, band interpolation and Boltzmann transport, 2 runs (7 atoms, 5 bands): 2 s (60 irreducible k-points) and 2 s (117 irreducible k-points) on 4 vCPUs (Intel Xeon).", "Together these used 4.3 vCPU-minutes."]}}